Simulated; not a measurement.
{"formula": "V3RuRh2", "space_group": "Cmmm", "property": "electric field gradients and quadrupole couplings", "method": {"name": "r²SCAN", "program": "dft", "known_error": "In our tests on 74 crystals, none a known magnet or with a U, 83 quadrupole couplings lay typically 10% from the measured ones, but small ones can be far off, and in four salts with nearly degenerate d orbitals Fe's Mössbauer splittings were mostly 1.6 to 3 times too large."}, "notes": ["The gradients are for atoms at rest. Vzz is the tensor's principal value of largest size. A coupling is the size of eQVzz/h, for the isotope's tabulated quadrupole moment Q (Stone, IAEA, INDC(NDS)-0833, 2021). A site's number counts its element's sites in the structure's order.", "The remaining notes are on the crystal's structure and ground state.", "r²SCAN can give a metal moments that are too large, or that the real one lacks, and can choose the wrong order."], "caution": "Some of these results are doubtful; see the notes after them.", "structure": {"cell": {"a": 3.948, "b": 11.828, "c": 6.974}, "sites": [["V", "4k", 0, 0, 0.2477], ["V", "8n", 0, 0.3317, 0.2446], ["Ru", "4i", 0, 0.1647, 0], ["Rh", "2b", 0.5, 0, 0], ["Rh", "2c", 0.5, 0, 0.5], ["Rh", "4j", 0, 0.1666, 0.5]], "relaxed_in": "r²SCAN", "starting_structure": "a calculated one from the Alexandria database"}, "values": {"sites": {"V1": {"Vzz_1e21_V_per_m2": 1.61, "asymmetry": 0.36, "Vzz_axis": "along c", "isotope": "51V", "quadrupole_coupling_size_MHz": 2.02, "highest_NQR_line_MHz": 0.427}, "V2": {"Vzz_1e21_V_per_m2": 1.86, "asymmetry": 0.5, "isotope": "51V", "quadrupole_coupling_size_MHz": 2.34, "highest_NQR_line_MHz": 0.488}, "Ru": {"Vzz_1e21_V_per_m2": 5.2, "asymmetry": 0.07, "isotope": "101Ru", "quadrupole_coupling_size_MHz": 57.8, "highest_NQR_line_MHz": 17.3}, "Rh1": {"Vzz_1e21_V_per_m2": 6.49, "asymmetry": 0.17}, "Rh2": {"Vzz_1e21_V_per_m2": 4.96, "asymmetry": 0.1}, "Rh3": {"Vzz_1e21_V_per_m2": 4.05, "asymmetry": 0.05}}}, "ground_state": {"method": "r²SCAN", "program": "dft", "energy_above_hull_meV_per_atom": 72, "magnetic_order": "antiferromagnetic"}, "notes_on_the_results": {"notes": ["By Löwdin's projections, V1's d orbitals hold 3.82 electrons, and dxy + dx²−y² − (dxz + dyz)/2 − dz² is +0.15, with z along the axis of Vzz; V2's d orbitals hold 3.83 electrons, and dxy + dx²−y² − (dxz + dyz)/2 − dz² is +0.16, with z along the axis of Vzz. These counts move charge from anions to cations, so they compare only between sites with like neighbours, and to about 0.03 electron. A positive imbalance makes Vzz more positive, but uneven p orbitals, which aren't counted, often outweigh it.", "At Ru, Rh1, Rh2 and Rh3, a coarser mesh of k-points may change the gradient by up to a quarter, or by 0.04 × 10²¹ V/m² where it is small.", "The gradients are those of the magnetic state, whose order, uneven filling of the orbitals or slight distortion can give a site a gradient or an asymmetry that the structure's symmetry forbids. Where it makes a site's atoms differ, the largest is given. Vzz runs from −0.76 to +1.86 at V2. An NQR line leaves out the hyperfine field of that order, which would split it.", "The remaining notes are on the crystal's structure and ground state.", "A non-collinear magnetic order, of which none was calculated, is likely to be lower.", "In its magnetic order, a distortion strains the crystal by up to 0.2% and shifts atoms by up to 0.08 Å, which is averaged out in the structure that is given."]}, "run_times": {"this_property": ["r²SCAN single point with electric field gradients, 2 runs (24 atoms, spin-polarised): 2.8 min (270 k-points) and 6.0 min (576 k-points) on 16 vCPUs (Intel Xeon).", "r²SCAN single point (24 atoms, 320 k-points, spin-polarised): 84 s on 16 vCPUs (AMD EPYC).", "Together these used 2.7 vCPU-hours."]}}